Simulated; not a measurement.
{"material": "Eu on BP(001)", "family": "semiconductors under one contact", "design": {"semiconductor": "BP", "face": "(001)", "contact": "Eu"}, "name": "Eu on BP(001)", "semiconductor": "BP", "semiconductor_face": "(001)", "contact": "Eu", "contact_structure": "bcc", "contact_space_group": "Im-3m", "spin": "collinear, started from parallel moments", "terminating_element": null, "segregated_element": null, "method": "Periodic cells of alternating semiconductor and contact, each with two interfaces and its own orientation of the contact, which takes the strain. The learned potential PET-MAD chose each cell's endings and arrangement. Our DFT code then relaxed all but the semiconductor's middle in r²SCAN (PAW, 480 eV). A barrier joins r²SCAN's Fermi level to the bulk's HSE06 band edges through the electrostatic potential in that middle, with spin–orbit coupling in the valence edge. It and the interface energy are means of the cell's two interfaces. The interface energy is against the bulk semiconductor and the strained contact, whose strain energy is r²SCAN's, at the chemical potentials given, which are in the middle of any range that is left free, and against the pure element for any added atoms. What any stress in that crystal adds to their difference is taken out. The comparison with measurements doesn't test that strain energy. The interface energy with no reservoir has each cell at the potentials that favour it least, of those that the two crystals allow. A relaxation has settled once its forces are under 0.12 eV/Å and the next step promises under 0.03 eV, or once they are under 0.35 eV/Å and two steps have gained under 0.03 eV.", "check_against_measurements": {"summary": "The calculated electron barriers were compared with 84 published values, for cleanly laid metals and a few silicides on 16 semiconductors, and their difference between two semiconductors under one contact was 0.42 eV off (root mean square), or 0.38 eV without two partly finished cases. Diamond, SiC, GaN and ZnO were then set aside, as their barriers had been 0.6 to 1.2 eV off in separate checks of changing the contact, and on the other eleven it was 0.30 eV off, against 0.58 eV for predicting none, with barriers that were 0.16 eV too low on average, and nearly 0.4 eV on ZnS, ZnTe and CdTe. The difference between two contacts on one III–V crystal was worse than predicting none, and so was that between two nitrides or other such compounds on Si or Ge. On Ge, counting a later comparison, six of the seven contacts that were calculated under 0.35 eV measure 0.49 to 0.60. The ordered alloys, InAs, GaSb, AlSb, AlP, BP, BAs, BeTe, CdSe, the polar faces of CdS, compound contacts on any of these but Si and Ge, hole barriers, interface energies and the effect of changing the face are unchecked.", "properties": {"electron barrier": {"bar": "missed, with an error in a change of 0.42 eV, against a bar of 0.40 and 1.50 for predicting no change, once two partly finished cases are counted", "least_change_taken_as_resolved": "0.45 eV"}}, "failed": {"a barrier's change between two contacts on one III–V crystal": "an error in a change of 0.22 eV, against a bar of 0.40 and 0.17 for predicting no change", "a barrier's change between two nitrides or other such compounds on Si or Ge": "an error in a change of 0.36 eV, against a bar of 0.40 and 0.26 for predicting no change"}}, "notes": ["every interface is clean and at 0 K; the search lets the outer 3 to 4 Å of each crystal mix, which for a reactive metal can take up most or all of the contact, as that may be only 11 Å thick", "the search is short and can miss the lowest arrangement, and the barriers have no image lowering or band bending", "the k-mesh is shifted to leave out the zone's centre, so states at a band's very edge aren't sampled; a negative barrier means that the Fermi level lies in the band, and its size is rough", "VASP supplied the band edges' small steps from the k-mesh to the true extrema, and the spin–orbit shift", "the learned potential was given Sr in place of Eu"], "caution": "Some of these results are doubtful; see the notes after them.", "electron_barrier_eV": 1.0, "hole_barrier_eV": 0.95, "hse06_band_gap_eV": 1.95, "interface_energy_J_per_m2": -2.0, "interface_energy_with_no_reservoir_J_per_m2": -1.44, "values_are": "means over the cells", "cells_without_a_result": 0, "barrier_standard_error_eV": 0.44, "barrier_standard_error_is": "from the difference between a cell's two interfaces", "chemical_potentials_against_the_elements_eV": {"B": -0.48, "P": -0.48, "Eu": 0.0}, "cells": [{"contact_face": "(100)", "contact_strains_percent": [1.9, 1.9], "area_angstrom2": 41.1, "formula": "B40Eu12P46", "electron_barrier_eV": 1.0, "hole_barrier_eV": 0.95, "interface_energy_J_per_m2": -2.0, "rough_electron_barriers_at_the_semiconductors_upper_and_lower_faces_from_the_field_in_its_middle_eV": [1.44, 0.56], "k_mesh": [4, 4, 1], "largest_force_eV_per_angstrom": 0.111, "relaxation_settled": true, "thickest_mixed_layer_angstrom": 3.2, "contact_atoms": 12, "contact_atoms_over_3.6_angstrom_from_the_semiconductors": 0, "structure_from_the_learned_potential": {"lattice_angstrom": [[6.409, 0.0, 0.0], [0.0, 6.409, 0.0], [1.609, 1.567, 40.204]], "species": ["Eu", "Eu", "P", "P", "Eu", "Eu", "P", "P", "P", "P", "B", "B", "B", "B", "P", "P", "P", "P", "B", "B", "B", "B", "P", "P", "P", "P", "B", "B", "B", "B", "P", "P", "P", "P", "B", "B", "B", "B", "P", "P", "P", "P", "B", "B", "B", "B", "P", "P", "P", "P", "B", "B", "B", "B", "P", "P", "P", "P", "B", "B", "B", "B", "P", "P", "P", "P", "B", "B", "B", "B", "P", "P", "P", "P", "B", "B", "B", "B", "P", "P", "P", "P", "B", "B", "B", "B", "P", "P", "Eu", "Eu", "Eu", "Eu", "P", "P", "Eu", "Eu", "Eu", "Eu"], "cartesian_positions_angstrom": [[1.598, 3.228, -17.595], [4.805, 0.026, -17.592], [1.599, 0.03, -17.667], [4.805, 3.235, -17.27], [1.605, 6.415, -14.77], [4.805, 3.21, -14.254], [6.413, 5.246, -12.477], [6.412, 1.164, -12.477], [3.208, 5.247, -12.478], [3.207, 1.163, -12.477], [4.811, 4.911, -11.351], [4.81, 1.5, -11.35], [1.606, 4.915, -11.344], [1.605, 1.497, -11.343], [1.605, 3.206, -10.326], [4.81, 3.206, -10.318], [1.606, 6.41, -10.104], [4.81, 6.41, -10.103], [0.004, 3.206, -9.145], [3.206, 3.206, -9.145], [0.004, 6.41, -9.007], [3.207, 6.411, -9.007], [6.411, 4.781, -7.94], [3.207, 4.781, -7.941], [6.411, 1.63, -7.941], [3.207, 1.63, -7.941], [1.604, 4.787, -6.806], [4.809, 4.787, -6.805], [1.604, 1.624, -6.806], [4.809, 1.624, -6.805], [1.604, 0.001, -5.687], [1.603, 3.205, -5.657], [4.808, 0.001, -5.686], [4.808, 3.205, -5.656], [3.205, 3.205, -4.527], [3.205, 0.0, -4.543], [6.41, 3.205, -4.527], [6.41, 0.0, -4.543], [3.205, 4.807, -3.399], [3.205, 1.602, -3.399], [6.409, 4.807, -3.399], [6.409, 1.602, -3.399], [4.807, 1.602, -2.266], [4.807, 4.807, -2.266], [1.602, 1.602, -2.266], [1.602, 4.807, -2.266], [4.807, 3.205, -1.133], [4.807, 0.0, -1.133], [1.602, 3.205, -1.133], [1.602, 0.0, -1.133], [0.0, 0.0, 0.0], [0.0, 3.205, 0.0], [3.205, 0.0, 0.0], [3.205, 3.205, 0.0], [0.0, 1.602, 1.133], [0.0, 4.807, 1.133], [3.205, 1.602, 1.133], [3.205, 4.807, 1.133], [1.602, 4.807, 2.266], [1.602, 1.602, 2.266], [4.807, 4.807, 2.266], [4.807, 1.602, 2.266], [1.602, 0.0, 3.399], [1.602, 3.205, 3.399], [4.807, 0.0, 3.399], [4.807, 3.205, 3.399], [3.204, 3.19, 4.536], [3.204, 0.014, 4.535], [-0.0, 3.218, 4.535], [-0.0, -0.014, 4.536], [3.203, 4.807, 5.626], [3.204, 1.602, 5.722], [-0.001, 4.806, 5.721], [-0.002, 1.602, 5.626], [4.894, 1.602, 6.81], [1.688, 4.807, 6.809], [4.717, 4.807, 6.809], [1.513, 1.602, 6.81], [1.602, 3.206, 7.982], [4.805, 3.204, 7.984], [4.806, 0.001, 7.983], [1.601, 6.408, 7.983], [3.204, 0.708, 8.921], [6.409, 3.912, 8.92], [6.407, 5.702, 8.921], [3.203, 2.498, 8.922], [6.398, 4.806, 10.669], [3.194, 1.601, 10.671], [6.398, 1.606, 10.852], [3.194, 4.811, 10.853], [6.402, 4.803, 13.7], [3.197, 1.599, 13.704], [6.4, 1.6, 13.897], [3.195, 4.805, 13.897], [6.402, 1.588, 16.744], [3.196, 4.793, 16.744], [6.405, 4.787, 19.888], [3.202, 1.586, 19.63]]}, "structure_relaxed_in_r2scan": {"lattice_angstrom": [[6.409, 0.0, 0.0], [0.0, 6.409, 0.0], [1.602, 1.571, 39.296]], "species": ["Eu", "Eu", "P", "P", "Eu", "Eu", "P", "P", "P", "P", "B", "B", "B", "B", "P", "P", "P", "P", "B", "B", "B", "B", "P", "P", "P", "P", "B", "B", "B", "B", "P", "P", "P", "P", "B", "B", "B", "B", "P", "P", "P", "P", "B", "B", "B", "B", "P", "P", "P", "P", "B", "B", "B", "B", "P", "P", "P", "P", "B", "B", "B", "B", "P", "P", "P", "P", "B", "B", "B", "B", "P", "P", "P", "P", "B", "B", "B", "B", "P", "P", "P", "P", "B", "B", "B", "B", "P", "P", "Eu", "Eu", "Eu", "Eu", "P", "P", "Eu", "Eu", "Eu", "Eu"], "cartesian_positions_angstrom": [[1.598, 3.221, -17.472], [4.803, 0.019, -17.627], [1.597, 0.022, -17.524], [4.803, 3.224, -17.221], [1.6, 6.407, -14.723], [4.805, 3.211, -14.294], [6.396, 5.229, -12.501], [6.396, 1.186, -12.502], [3.215, 5.229, -12.501], [3.215, 1.186, -12.502], [4.805, 4.91, -11.362], [4.805, 1.505, -11.362], [1.601, 4.909, -11.384], [1.601, 1.506, -11.384], [1.602, 3.207, -10.341], [4.806, 3.208, -10.319], [1.601, 6.412, -10.138], [4.805, 6.412, -10.12], [0.004, 3.206, -9.161], [3.199, 3.206, -9.16], [0.001, 6.411, -9.027], [3.201, 6.411, -9.027], [6.409, 4.783, -7.955], [3.202, 4.783, -7.954], [6.409, 1.629, -7.955], [3.202, 1.629, -7.954], [1.601, 4.786, -6.816], [4.806, 4.785, -6.817], [1.601, 1.624, -6.816], [4.806, 1.625, -6.818], [1.602, 0.0, -5.691], [1.602, 3.205, -5.663], [4.806, 0.001, -5.692], [4.806, 3.205, -5.662], [3.204, 3.205, -4.531], [3.204, 0.0, -4.547], [6.409, 3.205, -4.531], [6.408, 0.0, -4.548], [3.205, 4.807, -3.399], [3.205, 1.602, -3.399], [6.409, 4.807, -3.399], [6.409, 1.602, -3.399], [4.807, 1.602, -2.266], [4.807, 4.807, -2.266], [1.602, 1.602, -2.266], [1.602, 4.807, -2.266], [4.807, 3.205, -1.133], [4.807, 0.0, -1.133], [1.602, 3.205, -1.133], [1.602, 0.0, -1.133], [0.0, 0.0, 0.0], [0.0, 3.205, 0.0], [3.205, 0.0, 0.0], [3.205, 3.205, 0.0], [0.0, 1.602, 1.133], [0.0, 4.807, 1.133], [3.205, 1.602, 1.133], [3.205, 4.807, 1.133], [1.602, 4.807, 2.266], [1.602, 1.602, 2.266], [4.807, 4.807, 2.266], [4.807, 1.602, 2.266], [1.602, 0.0, 3.399], [1.602, 3.205, 3.399], [4.807, 0.0, 3.399], [4.807, 3.205, 3.399], [3.205, 3.188, 4.538], [3.205, 0.018, 4.538], [-0.0, 3.223, 4.538], [0.0, -0.018, 4.538], [3.204, 4.807, 5.626], [3.203, 1.603, 5.733], [-0.001, 4.807, 5.734], [-0.0, 1.603, 5.625], [4.9, 1.603, 6.825], [1.695, 4.808, 6.826], [4.713, 4.808, 6.826], [1.508, 1.603, 6.826], [1.601, 3.205, 8.008], [4.806, 3.205, 8.008], [4.806, 0.001, 8.008], [1.601, 6.409, 8.008], [3.203, 0.712, 8.937], [6.408, 3.917, 8.937], [6.408, 5.697, 8.938], [3.204, 2.493, 8.937], [6.407, 4.807, 10.706], [3.202, 1.602, 10.705], [6.406, 1.602, 10.801], [3.201, 4.806, 10.798], [6.406, 4.804, 13.684], [3.202, 1.599, 13.685], [6.406, 1.6, 13.743], [3.202, 4.804, 13.738], [6.406, 1.594, 16.558], [3.2, 4.799, 16.546], [6.406, 4.796, 19.165], [3.2, 1.592, 18.957]]}}], "notes_on_the_results": {"notes": ["in cell 1 the two interfaces together are rich in the semiconductor's anions, as the search could choose among a face's endings and add atoms; a real contact with fewer to draw on could have another barrier", "in cell 1 none of the contact's atoms is clear of the semiconductor's, so the Fermi level is the reacted layer's, which needn't be a metal", "a thin film of so reactive a metal may not keep the strain whose energy is taken out of the interface energy, and that strain energy is worth under 0.01 J/m², or under 1% of the interface energy", "in its cell the two crystals have mixed, so the interface isn't abrupt: the barrier there is that of the mixed layer found, and not of the contact's own crystal and face, and the interface energy includes the heat of that reaction, as far as this thin cell and short search let it go", "the search could add or remove atoms at the chemical potentials given, as if from a reservoir, and the interface energy includes what that gained; had the two crystals been their only source, with pure elements left over, the same cells would give −1.44 J/m², or less if those elements reacted in turn", "the learned potential has this contact's own cell up to 8% from r²SCAN's, so its choice of cells is less sure", "the learned potential has no spin; in r²SCAN the moments were started parallel, and some may have turned over; no other start was tried, though another order may lie lower, and the real crystal may be antiferromagnetic or nonmagnetic"]}, "run_times": ["structure search with the learned potential PET-MAD, 2 runs (91 to 98 atoms): 498 to 593 s each on 16 vCPUs (AMD EPYC).", "r²SCAN relaxation in our DFT code (98 atoms): 273 s on 16 vCPUs (Intel Xeon).", "r²SCAN single point in our DFT code (98 atoms): 739 s on 16 vCPUs (Intel Xeon).", "r²SCAN relaxation of the bulk contact, strained and unstrained, in our DFT code (1 atoms): 18 s on 4 vCPUs (AMD EPYC)."]}